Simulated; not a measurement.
{"formula": "MgMn2Fe2(PO4)4", "space_group": "Pm", "property": "magnetic moments under pressure", "method": {"name": "r²SCAN+U (U = 1.7 eV on Mn and 2.5 eV on Fe), from cells of slightly less and more volume with the shape and atoms relaxed, at 0 K", "program": "dft", "known_error": "In our tests of r²SCAN on three strongly magnetic metals, the net moment's fall with pressure was within 12% of the measured one in two of them, but three times too small in YFe₂, and in 29 crystals whose d ln m/d ln V was 1 or more, another meta-GGA found no magnetic order in half, and typically differed by a factor of two in the rest."}, "notes": ["The remaining notes are on the crystal's structure and ground state.", "r²SCAN+U can choose the wrong magnetic order, or give one to a crystal that really has none."], "caution": "Some of these results are doubtful; see the notes after them.", "values": {"log_moment_slope_with_log_volume": -0.19, "hydrostatic_bulk_modulus_GPa": 56.7}, "structure": {"cell": {"a": 4.975, "b": 5.883, "c": 10.087, "beta": 91.06}, "sites": [["Mg", "1a", -0.0008, 0, -0.0027], ["Mn", "1a", 0.4082, 0, 0.8114], ["Mn", "1b", 0.8346, 0.5, 0.7588], ["Fe", "1a", 0.9847, 0, 0.3392], ["Fe", "1b", 0.4659, 0.5, 0.2881], ["P", "1a", 0.5244, 0, 0.1588], ["P", "1a", 0.8416, 0, 0.64], ["P", "1b", 0.0286, 0.5, 0.4584], ["P", "1b", 0.3032, 0.5, 0.9641], ["O", "1a", 0.1397, 0, 0.6636], ["O", "1a", 0.2157, 0, 0.1629], ["O", "1a", 0.6093, 0, 0.0117], ["O", "1a", 0.7602, 0, 0.4959], ["O", "1b", 0.0801, 0.5, 0.6078], ["O", "1b", 0.2845, 0.5, 0.1146], ["O", "1b", 0.5908, 0.5, 0.916], ["O", "1b", 0.7278, 0.5, 0.4305], ["O", "2c", 0.1498, 0.2847, 0.9083], ["O", "2c", 0.1749, 0.2991, 0.3868], ["O", "2c", 0.6543, 0.2057, 0.2298], ["O", "2c", 0.7009, 0.1985, 0.7167]], "relaxed_in": "r²SCAN+U (U = 1.7 eV on Mn and 2.5 eV on Fe)", "starting_structure": "a calculated one from the Alexandria database"}, "ground_state": {"method": "r²SCAN+U", "program": "dft", "energy_above_hull_meV_per_atom": 72, "magnetic_order": "antiferromagnetic", "kind_of_order_is_decided_in_this_method": false}, "notes_on_the_results": {"notes": ["With 2% less and more volume (steps of 0.02 in ln V), and the shape and atoms relaxed, in the same magnetic order, the pressure changes by +1.18 and −1.09 GPa, which is a bulk modulus of 56.7 GPa. Each 1% of volume changes a by 0.33%, b by 0.35% and c by 0.31%, and the angles too.", "The integral of the spin density's size, which is 0.74 μB per atom, changes by +0.35% when squeezed and by −0.42% when stretched, so d ln m/d ln V is −0.19.", "Its elastic constants didn't settle whether the structure is mechanically stable, and these results are for it with its symmetry kept.", "The remaining notes are on the crystal's structure and ground state.", "The magnetic order is undecided, since the lowest states are too close to rank with confidence.", "The ground state's Fermi level lies about 0.3 eV above a gap of about 0.3 eV, with 2 electrons between them for every 50 atoms, and about 0.3 eV below a gap of about 0.7 eV, with 2 holes between them for every 50 atoms.", "The crystal comes out as a metal with its U, which suits insulators: a U favours moments, and an order of charges or orbitals that would open a gap can be missed."]}, "run_times": {"this_property": ["r²SCAN+U relaxation in a fixed cell, 9 runs (50 atoms, 168 k-points, spin-polarised): from 11 min (2 steps) to 44 min (10 steps) on 16 vCPUs (Intel Xeon), summing to 4.3 h."]}}